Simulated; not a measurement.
{"formula": "BaPd2F11", "space_group": "I4/mcm", "property": "lattice thermal conductivity", "of": {"temperature_K": 300}, "method": {"name": "harmonic phonons by finite displacements in r²SCAN", "program": "Our DFT code for the forces and phonopy 4.13 for the interpolation, with our own scripts for the force constants and sums", "known_error": "In our tests of r²SCAN, 11 of 136 crystals with a measured structure had an imaginary mode, and in 7 crystals whose lowest mode was at 20i to 73i cm⁻¹, VASP's lay within 9 cm⁻¹ of it."}, "notes": ["The electrons are smeared by 0.15 eV, which weakens any anomaly that comes from the Fermi surface.", "The k-points can move a metal's low modes far: in our tests a denser mesh raised one by half in one metal, and made a large imaginary one real in another.", "The spectrum is that of this magnetic state, and weak moments that the real metal lacks could hide an instability.", "Wavevectors q are in the reciprocal axes of the conventional cell.", "The remaining notes are on the crystal's structure and ground state.", "Without a U, r²SCAN can turn an insulating oxide or halide with moments into a metal.", "r²SCAN can give a metal moments that are too large, or that the real one lacks, and can choose the wrong order."], "caution": "Some of these results are doubtful; see the notes after them.", "values": {"conductivity_W_per_m_K": null}, "structure": {"cell": {"a": 9.135, "c": 11.12}, "sites": [["Ba", "4a", 0, 0, 0.25], ["Pd", "8h", 0.1538, 0.6538, 0], ["F", "4d", 0, 0.5, 0], ["F", "8h", 0.2956, 0.7956, 0], ["F", "32m", 0.0519, 0.2411, 0.3794]], "relaxed_in": "r²SCAN", "starting_structure": "a calculated one from the Alexandria database"}, "ground_state": {"method": "r²SCAN", "program": "our DFT code", "energy_above_hull_meV_per_atom": 40, "magnetic_order": "ferromagnetic", "kind_of_order_is_decided_in_this_method": false}, "notes_on_the_results": {"notes": ["No conductivity was calculated, since the Boltzmann equation needs every phonon to be real.", "There are imaginary modes at 4 of the 4 wavevectors that were calculated. The lowest calculated mode is 57i cm⁻¹ at the zone-boundary point q = (0, 0, 1). It has 95% of its kinetic energy on F. F moves furthest. So in r²SCAN the crystal would distort at 0 K, but that functional can invent such a mode in a magnetic metal. In our test it gave a stable ferromagnet (hcp Co) a mode of about 250i cm⁻¹ in two codes, where PBEsol has a real one at 266 cm⁻¹.", "The remaining notes are on the crystal's structure and ground state.", "The magnetic order is undecided, since the lowest states are too close to rank with confidence.", "The ground state's Fermi level lies about 0.1 eV below a gap of about 1.7 eV, with 2 holes between them for every 28 atoms."]}, "run_times": {"this_property": ["Our DFT code, r²SCAN single point, 112 runs (spin-polarised): from 31 s (28 atoms, 6×6×6 k-mesh) to 5.7 min (56 atoms, 108 k-points) on 16 vCPUs, summing to 5.8 h.", "phonopy, phonon spectrum and thermal properties from given force constants (28 atoms): 2 s on 4 vCPUs (AMD EPYC).", "phonopy, phonon density of states from given force constants (28 atoms): 1 s on 4 vCPUs (AMD EPYC).", "Together these used 93 vCPU-hours."]}}